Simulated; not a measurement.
{"formula": "Ca3NBr3", "space_group": "P2_1/m", "property": "effective masses", "method": {"name": "r²SCAN+rVV10 without spin–orbit coupling or phonons, as the bare bands' conductivity masses, averaged over each edge's carriers at 300 K", "program": "The DFT code and BoltzTraP2 26.3.1", "known_error": "We have no test on bands as narrow as its holes', whose masses depend strongly on the functional, and whose real carriers often hop as small polarons, while in our tests the electrons' masses of 12 semiconductors were 8% off HSE06's."}, "notes": ["A carrier's mass is the harmonic mean over directions.", "The distance to the next band is the least at one k-point, among the states within 0.1 eV of the edge.", "A density-of-states mass gives the effective density of states at 300 K, and can lie under the conductivity mass where a band isn't parabolic.", "Spin–orbit coupling splits a degenerate valence top, and can make the holes' density-of-states mass lighter.", "Values are capped at 50 mₑ. A heavier mass is only rough, and the interpolation's noise can make it far too light.", "Coordinates of k are in the reciprocal axes of the conventional cell.", "The remaining notes are on the crystal's structure and ground state.", "The gap in r²SCAN+rVV10 is typically 20 to 30% too narrow, by our tests."], "caution": "Some of these results are doubtful; see the notes after them.", "structure": {"cell": {"a": 8.034, "b": 3.838, "c": 11.034, "beta": 92.66}, "sites": [["Ca", "2e", 0.0847, 0.25, 0.3972], ["Ca", "2e", 0.1247, 0.25, 0.8428], ["Ca", "2e", 0.6795, 0.25, 0.3749], ["N", "2e", 0.1209, 0.25, 0.6218], ["Br", "2e", 0.1334, 0.25, 0.1266], ["Br", "2e", 0.6214, 0.25, 0.6305], ["Br", "2e", 0.6197, 0.25, 0.1206]], "relaxed_in": "r²SCAN+rVV10", "starting_structure": "a calculated one from the Alexandria database"}, "values": {"electron_mass_mₑ": 0.72, "electron_masses_by_direction_mₑ": {"along b": 0.51, "along a": 0.6, "normal to the ab plane": 1.8}, "electron_density_of_states_mass_mₑ": 1.2, "effective_density_of_conduction_states_at_300_K_per_cm3": 3.2e+19, "conduction_bottom_at": "Γ", "distance_to_the_next_conduction_band_eV": 0.0, "hole_mass_mₑ": 25, "hole_masses_by_direction_mₑ": {"along b": 14, "at 4° from the normal to the bc plane": 30, "at 4° from c": "over 50"}, "hole_density_of_states_mass_mₑ": 21, "effective_density_of_valence_states_at_300_K_per_cm3": 2.5e+21, "valence_top_at": "zone-boundary point k = (0, 0.5, 0)", "distance_to_the_next_valence_band_eV": 0.0}, "ground_state": {"method": "r²SCAN+rVV10", "program": "dft", "energy_above_hull_meV_per_atom": 22, "magnetic_order": "none"}, "notes_on_the_results": {"notes": ["Holes, whose edge lies at the zone-boundary point k = (0, 0.5, 0): 14.3 mₑ along b, 30.4 at 4° from the normal to the bc plane and 54 at 4° from c, with a harmonic mean of 24.6. Their density-of-states mass, with all bands and valleys, is 21.3 mₑ. Two bands meet at the edge, to within 5 meV.", "HSE06 puts the valence top at Γ, so the holes' masses may differ from these."]}, "run_times": {"this_property": ["r²SCAN+rVV10 single point with band energies, 6 runs (14 atoms, 24 k-points): from 13 s (bands at 256 k-points) to 18 s (bands at 320 k-points) on 16 vCPUs, summing to 96 s.", "BoltzTraP2, band interpolation and Boltzmann transport (14 atoms, 7 bands, 692 irreducible k-points): 22 s on 4 vCPUs (AMD EPYC).", "Together these used 27 vCPU-minutes."]}}